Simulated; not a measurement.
{"title": "H(g) + Cl* → HCl(g), at a surface Si atom on Cl-covered Si(001)-2×1, with one C atom just under the site", "sort": "abstraction by a radical", "process": "epitaxy on Si from the vapour, or its doping, pretreatment or contamination", "equation": "H(g) + Cl* → HCl(g)", "surface": "Cl-covered Si(001)-2×1, with one C atom just under the site: rows of dimers, eight to a cell. Each dangling bond bears Cl. The site is a surface Si atom. In the equation, * marks a group on the surface.", "molecules": ["atomic hydrogen"], "series": [{"series": "abstraction by a radical, as a guest atom changes (reaction: H(g) + Cl* → HCl(g); crystal: Si; face: (001)-2×1; cover of the other sites: Cl; at a surface Si atom)", "what_changes": "a guest atom", "here": "with one C atom just under the site"}], "method": {"slab": "The slab has 7 atomic layers, and was built at the bulk's r²SCAN+rVV10 lattice constants. Its lowest two layers are held, as is the underside's ending of H. The top's reconstruction and cover were chosen, and weren't tested against others. For this record DFT relaxed all but the 64 held atoms of the slab's 160 (Si₁₁₁CH₃₂Cl₁₆), in a periodic cell of 15.37 by 15.37 Å at 90° (2.36 nm²) that is 22.5 Å high.", "dft": "Plane-wave PAW DFT in our DFT code, with a cutoff of 510 eV (around which the plane waves fade out), the single k-point (0.25, 0.25), Gaussian smearing of 0.02 eV and a dipole correction. Each gas is one molecule in a box, at the same cutoff. Structures were converged on r²SCAN+rVV10's own forces, to 0.03 eV/Å unless a doubt says otherwise, by our optimiser, in which a learned potential only chooses the next point. Each energy is then a single point with a search for lower electronic states, magnetic ones included. The values in HSE06-D3(BJ), rev-vdW-DF2 and RPBE are such single points on r²SCAN+rVV10's structures, and not those methods' own minima or saddles. RPBE has no dispersion term, so can put a state that dispersion binds, as it does a large adsorbed molecule, far too high.", "search": "Paths were searched with the potential PET-MAD (PET-MAD-S 1.6, learned from r²SCAN without spin), with D3(BJ) added. From 1 choice of reacting atoms it relaxed 80 poses with the bonds half made, tried to climb from 6 of them to saddles, and drove the bonds from 10 other starts, and found 8 paths, repeats included. One of the lowest paths was then tried in DFT. Each saddle has a negative curvature in DFT, and was followed down on both sides. A lower path, or another reaction altogether, may exist. Any barrier between the gas and the path's start wasn't searched for in DFT.", "clusters": "A value “on a cluster” is the slab's in HSE06-D3(BJ), plus the named method's less HSE06-D3(BJ)'s on CH10ClSi3, which is cut from each structure around the reacting atoms, with H on its 9 cut bonds. A gas is its own cluster. Those runs are our DFT code's, all-electron and scalar-relativistic, with the functionals in x2c-TZVPPall with added diffuse functions, and with no counterpoise correction. CCSD(T) is on restricted Hartree–Fock orbitals, with a frozen core and frozen natural orbitals, in x2c-TZVPPall, and MP2 adds the step to x2c-QZVPPall with diffuse functions, without extrapolating. Whatever the cluster leaves out, such as most of a molecule's binding by dispersion, stays the hybrid's. As a test of the cut, the change from r²SCAN+rVV10 to HSE06-D3(BJ) in the barrier differs by 0.01 eV between cluster and slab, or 5% of that value.", "zero_point_terms": "They are harmonic, from the vibrations of 6 atoms at and around the reacting bonds, with all the others held. Each is for r²SCAN+rVV10's own states, and needn't suit a method whose value is between others.", "warnings": "The optimiser's points go through the program's interface for dynamics, which can warn of a trajectory's energy whenever the search jumps to an unrelated structure. A real change of electronic state at a given structure shows against its single point, and is then listed as a doubt."}, "known_errors": ["This sort of step missed our check against measurements. Against 3 measured activation energies for an H atom to take hydrogen from silicon or diamond, with zero-point terms added and the lowest of our mechanisms for each, r²SCAN+rVV10 was off by 0.15 eV on average (131% of their mean size), and too low in each. Most of that error is diamond's, as silicon has almost no barrier.", "In 94 random steps of this kind, a second search with two to four times the tries found a path more than 0.1 eV lower, or one with no barrier, in 6, where barriers averaged 1.0 eV. Six slower ones hadn't ended, and neither search can find a mechanism that wasn't among its routes.", "On our structures, mostly of non-metals, VASP's single points repeated 133 of r²SCAN+rVV10's barriers to 0.008 eV on average (1% of their mean size), and 159 reaction energies to 0.012 eV (1%). A finer k-mesh moved such values by under 0.01 eV on average (under 1%), and by 0.17 eV at most.", "Energies are electronic ones, extrapolated to no smearing, with no zero-point, thermal or entropy terms and no spin–orbit coupling. They hold for this slab and coverage, and the slab's size wasn't varied for this case."], "reacting_bonds": {"site_and_mechanism": "the radical bonds to the Cl atom", "bonds_to_form": ["H161–Cl159"], "bonds_to_break": ["Si11–Cl159"]}, "outcome": "One saddle was found on the path.", "values": [{"quantity": "barrier", "definition": "The energy of the saddle less that of intermediate 1.", "eV": {"r²SCAN+rVV10": 0.29, "CCSD(T) on a cluster": 0.57, "HSE06-D3(BJ)": 0.4, "rev-vdW-DF2": 0.16, "RPBE": 0.22, "ωB97M-V on a cluster": 0.56}, "agreement": "The slab's 3 methods with dispersion span 0.24 eV, or 83% of r²SCAN+rVV10's value.", "zero_point_term_to_add_eV": {"r²SCAN+rVV10": -0.01}}, {"quantity": "saddle's energy from the gas", "definition": "The energy of the saddle less that of the reactants apart. It's negative where the saddle lies below the gas's level.", "eV": {"r²SCAN+rVV10": 0.22, "CCSD(T) on a cluster": 0.55, "HSE06-D3(BJ)": 0.38, "rev-vdW-DF2": 0.1, "RPBE": 0.29, "ωB97M-V on a cluster": 0.57}, "agreement": "The slab's 3 methods with dispersion agree on the sign, and span 0.28 eV, or 127% of r²SCAN+rVV10's value. RPBE, without dispersion, has the same sign as r²SCAN+rVV10.", "zero_point_term_to_add_eV": {"r²SCAN+rVV10": 0.02}}, {"quantity": "reverse barrier", "definition": "The energy of the saddle less that of the path's end.", "eV": {"r²SCAN+rVV10": 0.81, "CCSD(T) on a cluster": 1.08, "HSE06-D3(BJ)": 0.92, "rev-vdW-DF2": 0.84, "RPBE": 1.03, "ωB97M-V on a cluster": 1.03}, "agreement": "The slab's 3 methods with dispersion span 0.11 eV, or 14% of r²SCAN+rVV10's value.", "zero_point_term_to_add_eV": {"r²SCAN+rVV10": -0.14}}, {"quantity": "largest rise", "definition": "Each method's own largest rise from one state to a later one, between the reactants and the products, among the states that it calculated. In r²SCAN+rVV10 it's from intermediate 1 to the saddle.", "eV": {"r²SCAN+rVV10": 0.29, "CCSD(T) on a cluster": 0.57, "HSE06-D3(BJ)": 0.4, "rev-vdW-DF2": 0.24, "RPBE": 0.29, "ωB97M-V on a cluster": 0.57}, "agreement": "The slab's 3 methods with dispersion span 0.16 eV, or 55% of r²SCAN+rVV10's value.", "zero_point_term_to_add_eV": {"r²SCAN+rVV10": -0.01}}, {"quantity": "adsorption energy", "definition": "The energy of intermediate 1 less that of the reactants apart. It's negative where the gas binds, before it reacts. Only places near the reacting sites were searched.", "eV": {"r²SCAN+rVV10": -0.07, "CCSD(T) on a cluster": -0.02, "HSE06-D3(BJ)": -0.02, "rev-vdW-DF2": -0.07, "RPBE": 0.07, "ωB97M-V on a cluster": 0.01}, "agreement": "The slab's 3 methods with dispersion agree on the sign, and span 0.05 eV. RPBE, without dispersion, has the opposite sign to r²SCAN+rVV10.", "zero_point_term_to_add_eV": {"r²SCAN+rVV10": 0.03}}, {"quantity": "reaction energy", "definition": "The energy of the products apart less that of the reactants apart. It's negative where the step releases energy. The surface after was relaxed from this path's end, and may not be in its lowest form.", "eV": {"r²SCAN+rVV10": -0.37, "CCSD(T) on a cluster": -0.31, "HSE06-D3(BJ)": -0.29, "rev-vdW-DF2": -0.5, "RPBE": -0.82, "ωB97M-V on a cluster": -0.22}, "agreement": "The slab's 3 methods with dispersion agree on the sign, and span 0.21 eV, or 57% of r²SCAN+rVV10's value. RPBE, without dispersion, has the same sign as r²SCAN+rVV10.", "zero_point_term_to_add_eV": {"r²SCAN+rVV10": 0.13}}, {"quantity": "reaction energy before anything leaves", "definition": "The energy of the path's end less that of the reactants apart.", "eV": {"r²SCAN+rVV10": -0.59, "CCSD(T) on a cluster": -0.53, "HSE06-D3(BJ)": -0.55, "rev-vdW-DF2": -0.74, "RPBE": -0.74, "ωB97M-V on a cluster": -0.46}, "agreement": "The slab's 3 methods with dispersion agree on the sign, and span 0.19 eV, or 32% of r²SCAN+rVV10's value. RPBE, without dispersion, has the same sign as r²SCAN+rVV10.", "zero_point_term_to_add_eV": {"r²SCAN+rVV10": 0.17}}, {"quantity": "desorption energy of what leaves", "definition": "The energy of the products apart less that of the path's end. It includes the surface's relaxation afterwards, and no barrier to it was searched for.", "eV": {"r²SCAN+rVV10": 0.22, "CCSD(T) on a cluster": 0.21, "HSE06-D3(BJ)": 0.26, "rev-vdW-DF2": 0.24, "RPBE": -0.08, "ωB97M-V on a cluster": 0.24}, "agreement": "The slab's 3 methods with dispersion agree on the sign, and span 0.04 eV, or 18% of r²SCAN+rVV10's value. RPBE, without dispersion, has the opposite sign to r²SCAN+rVV10.", "zero_point_term_to_add_eV": {"r²SCAN+rVV10": -0.03}}], "rate_constants": {"about": "log₁₀ of rates in s⁻¹ over one saddle at one site, by harmonic transition-state theory. Each takes its method's energies, and r²SCAN+rVV10's quantum vibrations of the atoms that the zero-point terms cover, with those under 50 cm⁻¹ raised to that. The spread is that of the methods with dispersion. It isn't the whole error, since tunnelling, other paths, anharmonic motion and the other atoms' entropy are left out. None is given where a barrier is too low for the theory, or from a molecule that the method binds by under 3kT. They haven't been checked against measurements, and aren't rates of growth or etching.", "tables": [{"of": "From the gas over the saddle. It's for a free site and an ideal gas at 1 Torr, and holds while adsorbed molecules mostly desorb again. None is given where they would mostly fill the site.", "rates": [{"celsius": 400, "log10_per_second": {"r²SCAN+rVV10": 4.0, "CCSD(T) on a cluster": 1.6, "HSE06-D3(BJ)": 2.8, "rev-vdW-DF2": 4.9, "RPBE": 3.5, "ωB97M-V on a cluster": 1.4}, "spread_in_decades": 3.5}, {"celsius": 600, "log10_per_second": {"r²SCAN+rVV10": 4.5, "CCSD(T) on a cluster": 2.6, "HSE06-D3(BJ)": 3.5, "rev-vdW-DF2": 5.1, "RPBE": 4.1, "ωB97M-V on a cluster": 2.4}, "spread_in_decades": 2.7}, {"celsius": 800, "log10_per_second": {"r²SCAN+rVV10": 4.7, "CCSD(T) on a cluster": 3.2, "HSE06-D3(BJ)": 4.0, "rev-vdW-DF2": 5.3, "RPBE": 4.4, "ωB97M-V on a cluster": 3.1}, "spread_in_decades": 2.2}, {"celsius": 1000, "log10_per_second": {"r²SCAN+rVV10": 4.9, "CCSD(T) on a cluster": 3.6, "HSE06-D3(BJ)": 4.3, "rev-vdW-DF2": 5.4, "RPBE": 4.7, "ωB97M-V on a cluster": 3.5}, "spread_in_decades": 1.9}]}, {"of": "Backwards from the path's end over the saddle. The molecule can desorb instead, so this doesn't rank gases by how readily they react.", "rates": [{"celsius": 400, "log10_per_second": {"r²SCAN+rVV10": 7.2, "CCSD(T) on a cluster": 5.2, "HSE06-D3(BJ)": 6.3, "rev-vdW-DF2": 7.0, "RPBE": null, "ωB97M-V on a cluster": 5.5}, "spread_in_decades": 2.0}, {"celsius": 600, "log10_per_second": {"r²SCAN+rVV10": null, "CCSD(T) on a cluster": null, "HSE06-D3(BJ)": 7.8, "rev-vdW-DF2": null, "RPBE": null, "ωB97M-V on a cluster": null}}]}]}, "notes": ["Where two minima follow each other on the path, the saddle between them wasn't located. They can differ in conformation or in bonding.", "HSE06-D3(BJ)'s values, and those on a cluster that build on them, are less sure, since the program warned of the path's end and the surface after the step (dispersion reference change)."], "states": {"about": "All of these are r²SCAN+rVV10's, unless a key names another method. An atom's number is its place in the cell, and a bonded neighbour is any atom within about 1.3 times the sum of the covalent radii, which at a saddle can be a mere contact. Energies count from the surface before the step, with any arriving gas far away. An imaginary wavenumber is from DFT's curvature along a direction that the optimiser's model gave, so its size is a lower limit. Stiff vibrations are the harmonic ones above 1300 cm⁻¹, of the atoms around the reacting bonds alone. Bader's charges are left out where their basins were doubtful, and on a slab with covalent bonds between like atoms, where their signs can mislead. Löwdin's are on another scale, and are too positive by the electrons that their orbitals miss, as their mean shows. Atoms' moments are Hirshfeld's. A slab's gap and edges are those of the whole thin slab at its k-points, surface states and underside included, so they aren't the material's own. Those points omit Γ, so they can overstate even the slab's gap, and serve only to compare states. Where a molecule has no bound empty level, its LUMO is a state of its box. The dipole is the whole cell's, and is positive where its positive end is on top.", "in_order": [{"state": "the surface before the step", "is": "a minimum", "lengths_Å": {"Si11–Cl159": 2.06}, "bonded_neighbours_Å": {"Si11": "C23 1.97, Cl159 2.06, Si27 2.39, Si12 2.44", "Cl159": "Si11 2.06"}, "loewdin_charges_e": {"Si11": 0.59, "Cl159": -0.2, "mean of all atoms": 0.04}, "gap_eV": {"r²SCAN+rVV10": 1.71, "HSE06-D3(BJ)": 2.18}, "band_edges_from_the_vacuum_eV": {"r²SCAN+rVV10": {"highest_filled": -6.35, "lowest_empty": -4.64}, "HSE06-D3(BJ)": {"highest_filled": -6.69, "lowest_empty": -4.51}}, "dipole_e_Å": -1.19}, {"state": "the arriving gas", "is": "an atom of H", "bonded_neighbours_Å": {"H161": "none"}, "loewdin_charges_e": {"H161": 0.0, "mean of all atoms": 0.0}, "moments_muB": {"molecule": 1.0, "H161": 1.0}}, {"state": "the path's start", "is": "a minimum", "energy_eV": -0.04, "lengths_Å": {"H161–Cl159": 3.1, "Si11–Cl159": 2.06}}, {"state": "intermediate 1", "is": "a minimum", "energy_eV": -0.07, "lengths_Å": {"H161–Cl159": 3.11, "Si11–Cl159": 2.06}, "bonded_neighbours_Å": {"Si11": "C23 1.97, Cl159 2.06, Si27 2.39, Si12 2.44", "Cl159": "Si11 2.06", "H161": "none"}, "loewdin_charges_e": {"Si11": 0.59, "Cl159": -0.2, "H161": -0.01, "mean of all atoms": 0.04}, "moments_muB": {"cell": 1.0, "H161": 0.9}, "gap_eV": {"r²SCAN+rVV10": 1.71, "HSE06-D3(BJ)": 2.18}, "dipole_e_Å": -1.2}, {"state": "the saddle", "is": "a saddle", "energy_eV": 0.22, "lengths_Å": {"H161–Cl159": 1.66, "Si11–Cl159": 2.22}, "angles_deg": {"Si11–Cl159–H161": 178}, "imaginary_wavenumber_per_cm": 682, "bonded_neighbours_Å": {"Si11": "C23 1.97, Cl159 2.22, Si27 2.38, Si12 2.43", "Cl159": "H161 1.66, Si11 2.22", "H161": "Cl159 1.66"}, "loewdin_charges_e": {"Si11": 0.48, "Cl159": -0.15, "H161": 0.06, "mean of all atoms": 0.04}, "moments_muB": {"cell": 1.0, "H161": 0.5, "Si11": 0.18, "Cl159": 0.15}, "gap_eV": {"r²SCAN+rVV10": 1.35, "HSE06-D3(BJ)": 1.72}, "dipole_e_Å": -1.17}, {"state": "the path's end", "is": "a minimum", "energy_eV": -0.59, "lengths_Å": {"H161–Cl159": 1.29, "Si11–Cl159": 3.55}, "stiff_vibrations_per_cm": [2815], "bonded_neighbours_Å": {"Si11": "C23 1.98, Si27 2.39, Si12 2.42", "Cl159": "H161 1.29", "H161": "Cl159 1.29"}, "loewdin_charges_e": {"Si11": 0.29, "Cl159": -0.18, "H161": 0.25, "mean of all atoms": 0.04}, "moments_muB": {"cell": 1.0, "Si11": 0.55}, "gap_eV": {"r²SCAN+rVV10": 1.17, "HSE06-D3(BJ)": 1.52}, "dipole_e_Å": -1.18}, {"state": "the surface after the step", "is": "a minimum", "bonded_neighbours_Å": {"Si11": "C23 1.97, Si27 2.39, Si12 2.42"}, "loewdin_charges_e": {"Si11": 0.29, "mean of all atoms": 0.04}, "moments_muB": {"cell": 1.0, "Si11": 0.58}, "gap_eV": {"r²SCAN+rVV10": 1.25, "HSE06-D3(BJ)": 1.6}, "band_edges_from_the_vacuum_eV": {"r²SCAN+rVV10": {"highest_filled": -6.03, "lowest_empty": -4.78}, "HSE06-D3(BJ)": {"highest_filled": -6.29, "lowest_empty": -4.69}}, "dipole_e_Å": -1.15}, {"state": "the leaving gas", "is": "a molecule of HCl", "lengths_Å": {"H161–Cl159": 1.28}, "stiff_vibrations_per_cm": [2972], "bonded_neighbours_Å": {"Cl159": "H161 1.28", "H161": "Cl159 1.28"}, "loewdin_charges_e": {"Cl159": -0.19, "H161": 0.28, "mean of all atoms": 0.05}, "homo_lumo_gap_eV": {"r²SCAN+rVV10": 7.77, "HSE06-D3(BJ)": 8.29}}]}, "structures": {"about": "Positions in Å of the reacting groups and the atoms that hold them, with the vacuum along +z. The slab is periodic in its plane, so two bonded atoms may be printed a cell apart. The minima and saddles are r²SCAN+rVV10's.", "the path's start": "Si11 8.26 7.39 14.60; Si12 10.67 7.62 14.90; C23 7.87 5.77 13.56; Si27 7.75 9.52 13.66; Cl159 7.33 7.42 16.43; H161 5.87 7.65 19.16", "the saddle": "Si11 8.28 7.38 14.59; Si12 10.68 7.62 14.89; C23 7.87 5.76 13.55; Si27 7.75 9.52 13.67; Cl159 7.34 7.53 16.60; H161 6.60 7.67 18.07", "the path's end": "Si11 8.28 7.34 14.59; Si12 10.67 7.61 14.90; C23 7.88 5.75 13.49; Si27 7.73 9.50 13.73; Cl159 7.55 8.03 18.00; H161 7.55 9.29 17.72"}, "run_times": ["relaxations with the learned potential PET-MAD and D3(BJ) (160 atoms): 43 s on 8 vCPUs (AMD EPYC).", "search for the step's paths with the learned potential PET-MAD and D3(BJ) (161 atoms): 1,270 s on 16 vCPUs (AMD EPYC).", "r²SCAN+rVV10 relaxation in our DFT code, with the learned potential PET-MAD choosing the steps, 2 runs (159 to 160 atoms): 53 to 202 s each on 16 vCPUs (AMD EPYC).", "r²SCAN+rVV10 single point in our DFT code, with a search for lower electronic states, 6 runs (159 to 161 atoms): 147 to 324 s each on 16 vCPUs (AMD EPYC, Intel Xeon).", "r²SCAN+rVV10 relaxation of a molecule in our DFT code, with the learned potential PET-MAD choosing the steps, 2 runs (1 to 2 atoms): 20 to 35 s each on 8 vCPUs (AMD EPYC).", "r²SCAN+rVV10 single point of a molecule in our DFT code, with a search for lower electronic states, 2 runs (1 to 2 atoms): 20 to 34 s each on 8 vCPUs (AMD EPYC).", "r²SCAN+rVV10 search for saddles and their ends in our DFT code, with the learned potential PET-MAD choosing the steps (161 atoms): 3,343 s on 16 vCPUs (AMD EPYC).", "rev-vdW-DF2 single point of a molecule in our DFT code, with a search for lower electronic states, 2 runs (1 to 2 atoms): 10 to 20 s each on 8 vCPUs (AMD EPYC).", "RPBE single point of a molecule in our DFT code, with a search for lower electronic states, 2 runs (1 to 2 atoms): 7 to 12 s each on 8 vCPUs (AMD EPYC).", "HSE06-D3(BJ) single point of a molecule in our DFT code, with a search for lower electronic states, 2 runs (1 to 2 atoms): 8 to 14 s each on 8 vCPUs (AMD EPYC).", "rev-vdW-DF2 single point in our DFT code, with a search for lower electronic states (160 atoms): 96 s on 16 vCPUs (AMD EPYC).", "RPBE single point in our DFT code, with a search for lower electronic states (160 atoms): 65 s on 16 vCPUs (AMD EPYC).", "HSE06-D3(BJ) single point in our DFT code, with a search for lower electronic states (160 atoms): 20 s on one H200.", "rev-vdW-DF2 single points on 4 structures in our DFT code, with a search for lower electronic states (161 atoms): 498 s on 16 vCPUs (AMD EPYC).", "RPBE single points on 4 structures in our DFT code, with a search for lower electronic states (161 atoms): 353 s on 16 vCPUs (AMD EPYC).", "HSE06-D3(BJ) single points on 4 structures in our DFT code, with a search for lower electronic states (161 atoms): 86 s on one H200.", "r²SCAN+rVV10 force constants by finite differences in our DFT code, 5 runs (159 to 161 atoms): 380 to 1,219 s each on 16 vCPUs (AMD EPYC).", "r²SCAN+rVV10 force constants by finite differences in our DFT code, 2 runs (1 to 2 atoms): 24 to 31 s each on 8 vCPUs (AMD EPYC).", "single points of a molecule or a capped cluster in HSE06-D3(BJ), ωB97M-V, r²SCAN+rVV10, in a triple-zeta basis, in our DFT code, 7 runs (1 to 15 atoms): 3 to 17 s each on 8 vCPUs (AMD EPYC).", "CCSD(T) of a molecule or a capped cluster in a triple-zeta basis, with MP2 in a quadruple-zeta one, in our DFT code, 7 runs (1 to 15 atoms): 2 to 252 s each on 8 vCPUs (AMD EPYC)."]}